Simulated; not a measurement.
{"formula": "Sr2FeWO6", "space_group": "P2_1/c", "property": "barrier to an ion's migration", "of": {"ion": "Sr", "charge": 2, "mechanism": "interstitial", "path": "the easiest"}, "method": {"name": "a search for hops in the learned potential PET-OMat, which gave no path to be calculated in r²SCAN+U (U = 2.5 eV on Fe and 3 eV on W)", "program": "UPET 0.3.1 and ASE 3.30", "known_error": "For insulators' own interstitials we have compared only four barriers with measurements, and plain r²SCAN was 0.2 to 0.4 eV too low for F in three fluorites, and 0.06 for Ag in AgBr; none of those tests was on a magnet."}, "notes": ["Within one search, any second potential only recalculates the energies, with no atom moved, and its figures aren't given here.", "The values leave out spin–orbit coupling.", "The remaining notes are on the crystal's structure and ground state.", "In our tests on oxides, the gap in r²SCAN with a U missed measured ones by 0.5 eV on average, and was about as often too wide as too narrow.", "r²SCAN+U can choose the wrong magnetic order, or give one to a crystal that really has none."], "caution": "The crystal's structure or ground state is in some doubt; see the notes after the results.", "structure": {"cell": {"a": 5.695, "b": 5.674, "c": 9.721, "beta": 126.11}, "sites": [["Sr", "4e", 0.2533, 0.0246, 0.7488], ["Fe", "2a", 0, 0, 0], ["W", "2d", 0.5, 0, 0.5], ["O", "4e", 0.1982, 0.0058, 0.2584], ["O", "4e", 0.2718, 0.7102, 0.0318], ["O", "4e", 0.3219, 0.2367, 0.0298]], "relaxed_in": "r²SCAN+U (U = 2.5 eV on Fe and 3 eV on W)", "starting_structure": "a measured one from the Crystallography Open Database"}, "values": {"barrier_eV": null}, "ground_state": {"method": "r²SCAN+U", "program": "dft", "energy_above_hull_meV_per_atom": 0, "magnetic_order": "antiferromagnetic"}, "notes_on_the_results": {"notes": ["No barrier is given, since in the learned potential PET-OMat the extra Sr takes a site of Fe and pushes that atom out, which would then move on in its place.", "The search ran in the learned potential PET-OMat, in a supercell of 80 atoms that repeats every 11.2 Å, with the crystal's lattice held. The interstitial and its saddles were then relaxed again in a cell of 320 atoms (16.1 Å), whose energies are given. The potential has no notion of charge.", "The interstitial can rest in several forms. The lowest turned up only along one of the paths, and is at (0.00, 0.00, 0.00), with 6 O at 2.26 to 2.37 Å and 1 Fe at 3.11 Å (1 atom of Fe has moved 3.1 Å). Form A, which is 0.64 eV higher, is at (0.08, 0.66, 0.25), with 6 O at 2.29 to 2.63 Å, 2 more O at 2.69 to 2.91 Å, 2 W at 2.92 to 3.03 Å, 2 Fe at 2.95 to 2.98 Å and 1 Sr at 2.56 Å.", "Energies are counted from the interstitial's lowest form. The lowest hops are one in which 2 atoms move, but not in step, by 4.81 and 1.45 Å, with its saddle at 1.07 eV (1.39 in the smaller cell); one in which 2 atoms move together, by 5.64 and 1.45 Å, at 1.87 eV in the smaller cell; one in which 2 atoms move, but not in step, by 5.63 and 1.45 Å, at 1.87 eV in the smaller cell. A saddle that is given only for the smaller cell couldn't be followed into the larger. Of 35 candidate hops, 3 were followed to a saddle.", "As the potential relaxes them, without DFT, the hops that it followed to a saddle cross the crystal along [201] at 1.07 eV, which fails a check and may be far off. That figure doesn't count as a value. Halfway along, and roughly relaxed by the potential in the smaller cell, one hop whose saddle wasn't reached lies at 0.77 eV. The search broke down there, so that is no result. Its band had its highest image at 1.63 eV when given up, which is no result either. Every barrier, place, length and energy here, but the perfect crystal's, comes from structures that the learned potential relaxed and DFT didn't.", "The remaining notes are on the crystal's structure and ground state.", "The lowest calculated mixture of competing phases rests on the fitted energy of Fe, with which that metal's compounds are usually off by 0.1 eV for each of its atoms, and seldom by over 0.3. Alloys and other metal-rich compounds of Fe are left out in r²SCAN+U, and one of them might lower the mixture."]}, "run_times": {"this_property": ["The learned potential PET-OMat, relaxations and nudged elastic bands for an interstitial's hops, then single points of the smaller cell in MACE-MPA-0 (81 atoms, at least 3 paths, minima and saddles relaxed again with 321 atoms): 4.2 h on 16 vCPUs (AMD EPYC)."]}}